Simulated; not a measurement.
{"formula": "Rh2Pt9Ag", "space_group": "P4/mmm", "property": "magnetic ground state among collinear orders", "method": {"name": "r²SCAN", "program": "dft", "known_error": "On metals with no moment on V to Ni or in an f shell in our tests, it told rightly whether a magnet has a net moment or is an antiferromagnet in 4 of 7, gave moments to 7 of 18 that have no magnetic order, and made weak magnets' moments several times too large. Its competing phases and elements may have used any of our builds. Put on one zero, their energies agreed within 0.13 meV per atom in nine of ten, but about one magnetic run in fifty ended in another state."}, "notes": ["The moments are spins alone, and a site's is that within a sphere whose radius is about 0.4 of its atom's shortest bond.", "A label such as Pt1 counts that element's sites, in the structure's order.", "The values with spin–orbit coupling rest on a further run, with no atom moved and the spins started along c. All the others leave it out.", "The magnetic orders were compared without spin–orbit coupling, which is strong on Rh, and can change which is lowest.", "r²SCAN can give a metal moments that are too large, or that the real one lacks, and can choose the wrong order."], "caution": "Some of these results are doubtful; see the notes after them.", "values": {"magnetic_order": "antiferromagnetic", "kind_of_order_is_decided_in_this_method": true, "net_moment_μB_per_formula_unit": 0.0, "site_moments_μB": {"Rh": [0.82, -0.82], "Pt1": [0.16, -0.16], "Pt3": [0.16, -0.16], "Pt4": [0.23, -0.23]}, "with_spin_orbit": {"sizes_of_spin_moments_μB": {"Rh": 0.49, "Pt": {"from": 0.0, "to": 0.13}}}, "without_it_on_the_same_k_points": {"sizes_of_spin_moments_μB": {"Rh": 0.76, "Pt": {"from": 0.0, "to": 0.2}}}, "list_of_orders": [{"order": "spins opposed in none of the Pt3–Pt3 pairs at 3.89 Å, none of the Rh–Rh pairs at 3.93 Å, none of the Pt3–Pt3 pairs at 3.93 Å and all of the Rh–Rh pairs at 7.90 Å (1.1 μB on Rh and 0.5 μB on Pt)", "energy_meV_per_magnetic_atom": -8.9}, {"order": "the ground state's order (spins opposed in all of the Pt3–Pt3 pairs at 3.89 Å, 1/5 of the Rh–Rh pairs at 3.93 Å, none of the Pt3–Pt3 pairs at 3.93 Å and none of the Rh–Rh pairs at 7.90 Å)", "energy_meV_per_magnetic_atom": -5.4}, {"order": "parallel spins (1.1 μB on Rh and 0.5 μB on Pt)", "energy_meV_per_magnetic_atom": 0}]}, "structure": {"cell": {"a": 3.928, "c": 11.799}, "sites": [["Rh", "2g", 0, 0, 0.3369], ["Pt", "1c", 0.5, 0.5, 0], ["Pt", "2e", 0, 0.5, 0.5], ["Pt", "2h", 0.5, 0.5, 0.3345], ["Pt", "4i", 0, 0.5, 0.1712], ["Ag", "1a", 0, 0, 0]], "relaxed_in": "r²SCAN", "starting_structure": "a calculated one from the Alexandria database"}, "ground_state": {"method": "r²SCAN", "program": "dft", "energy_above_hull_meV_per_atom": 25}, "notes_on_the_results": {"notes": ["By their coarse meshes of k-points, the list's energies can be several meV off.", "Spins are opposed in all of the Rh–Rh pairs at 3.85 Å and in none at 3.93 Å. The spins form (001) layers 3.9 to 8.0 Å apart, two up and two down.", "This is the lowest state found from 36 collinear starts. The list's distances and energies, per Rh, are from rougher runs with fewer k-points, on the structure relaxed from parallel spins. With the two compared states relaxed and with the full k-points, this state lies 15.6 meV per Rh below parallel spins. The order that is lowest in the list has no final run to set against this one, so the pattern of the opposed spins is in doubt. The list leaves out further states, from +4.7 up."]}}